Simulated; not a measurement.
{"title": "Dissociative adsorption, on bare Cu(100): WCl₅ dissociates at its bond to Cl", "sort": "dissociative adsorption", "process": "Steps of this sort occur in chemical vapour and atomic layer deposition. These molecules and this surface are one of many combinations that were calculated for comparison, and need not be a working process.", "equation": "WCl₅ → WCl₄* + Cl*", "notation": "A star marks what is bound to the surface.", "surface": "bare Cu(100)", "molecules": ["WCl₅, tungsten pentachloride"], "series": [{"series": "on several surfaces: WCl₅ dissociates at its bond to Cl", "what_changes": "the surface", "here": "bare Cu(100)"}, {"series": "on bare Cu(100): MCl₅ dissociates at its bond to Cl", "what_changes": "the central atom M", "here": "W"}], "method": {"slab": "The slab was cut from the bulk crystal, with 4 atomic layers. The lowest 2 are held at the bulk's places. The cell has r²SCAN+rVV10's own lattice constants. For this record DFT relaxed all but the 32 held atoms of the slab's 64 (Cu₆₄), in a periodic cell of 10.07 by 10.07 Å at 90° (1.01 nm²) that is 22.5 Å high.", "dft": "Plane-wave PAW DFT in our DFT code, with a cutoff of 510 eV (around which the plane waves fade out), a 4×4 mesh of k-points shifted from Γ by 0.5 and 0.5 of a step, Gaussian smearing of 0.2 eV and a dipole correction. Each gas is one molecule in a box, at the same cutoff. Structures were converged on r²SCAN+rVV10's own forces, to 0.03 eV/Å unless a doubt says otherwise, by our optimiser, in which a learned potential only chooses the next point. Each energy is then a single point with a search for lower electronic states, magnetic ones included. The values in rev-vdW-DF2 and RPBE are such single points on r²SCAN+rVV10's structures, and not those methods' own minima or saddles. RPBE has no dispersion term, so can put a state that dispersion binds, as it does a large adsorbed molecule, far too high.", "search": "Paths were searched with the potential PET-MAD (PET-MAD-S 1.6, learned from r²SCAN without spin), with D3(BJ) added. From 8 choices of reacting atoms it relaxed 224 poses with the bonds half made, tried to climb from 32 of them to saddles, and drove the bonds from 20 other starts, and found 46 paths, repeats included. The choices were of these sorts: over one Cu atom; with the molecule's W brought to a Cu atom bonded to eight Cu, and its Cl to a Cu atom bonded to eight Cu; with only the ligand brought to a Cu atom bonded to eight Cu. A second learned potential made 178 further searches for saddles and relaxed 200 poses of the adsorbed gas. 9 of the lowest paths were then tried in DFT. The record gives one that runs downhill from the gas if there is one, and otherwise the lowest, preferring those without side reactions. Each saddle has a negative curvature in DFT, and was followed down on both sides. A lower path, or another reaction altogether, may exist. Any barrier between the gas and the path's start wasn't searched for in DFT.", "zero_point_terms": "They are harmonic, from the vibrations of 7 atoms at and around the reacting bonds, with all the others held. Each is for r²SCAN+rVV10's own states, and needn't suit a method whose value is between others."}, "known_errors": ["This sort of step missed our check against measurements. Against 10 barriers from the gas to the dissociation of H₂, CH₄ and NH₃ on elemental metals, derived from experiments, r²SCAN+rVV10 was off by 0.34 eV on average (55% of their mean size), and too low in 9. Of 24 differences over 0.3 eV between those cases, r²SCAN+rVV10 had the right sign in 24, and was off by 0.26 eV (35%) on average. Most of the references are for a rigid face, where ours relaxes. That of H₂ on Ru is on the way in from the gas, where ours is a later saddle. No precursor was checked.", "In 97 random steps of this kind, searched with one potential, a second search with twice the tries found a path more than 0.1 eV lower, or one with no barrier, in 16, where barriers averaged 0.9 eV. Three slower ones hadn't ended, and neither search can find a mechanism that wasn't among its routes.", "On our structures, mostly of non-metals, VASP's single points repeated 133 of r²SCAN+rVV10's barriers to 0.008 eV on average (1% of their mean size), and 159 reaction energies to 0.012 eV (1%). A finer k-mesh moved such values by under 0.01 eV on average (under 1%), and by 0.17 eV at most.", "Energies are electronic ones, extrapolated to no smearing, with no zero-point, thermal or entropy terms and no spin–orbit coupling. They hold for this slab and coverage, and the slab's size wasn't varied for this case."], "reacting_bonds": {"site_and_mechanism": "with only the ligand brought to a Cu atom bonded to eight Cu (as the search began, since a pair that it drew together doesn't meet on the path)", "bonds_to_break": ["W65–Cl67"], "pairs_that_the_search_drew_together": ["Cl67–Cu64"]}, "outcome": "One saddle was found on the path.", "values": [{"quantity": "barrier", "definition": "The energy of the saddle less that of the path's start.", "eV": {"r²SCAN+rVV10": 0.19, "rev-vdW-DF2": 0.24, "RPBE": 0.22}, "agreement": "The slab's 2 methods with dispersion span 0.05 eV, or 26% of r²SCAN+rVV10's value.", "zero_point_term_to_add_eV": {"r²SCAN+rVV10": -0.02}}, {"quantity": "saddle's energy from the gas", "definition": "The energy of the saddle less that of the reactants apart. It's negative where the saddle lies below the gas's level.", "eV": {"r²SCAN+rVV10": -3.24, "rev-vdW-DF2": -2.22, "RPBE": -0.46}, "agreement": "The slab's 2 methods with dispersion agree on the sign, and span 1.02 eV, or 31% of r²SCAN+rVV10's value. RPBE, without dispersion, has the same sign as r²SCAN+rVV10.", "zero_point_term_to_add_eV": {"r²SCAN+rVV10": -0.01}}, {"quantity": "reverse barrier", "definition": "The energy of the saddle less that of the path's end.", "eV": {"r²SCAN+rVV10": 0.16, "rev-vdW-DF2": 0.2, "RPBE": 0.14}, "agreement": "The slab's 2 methods with dispersion span 0.04 eV, or 25% of r²SCAN+rVV10's value.", "zero_point_term_to_add_eV": {"r²SCAN+rVV10": -0.01}}, {"quantity": "adsorption energy", "definition": "The energy of the path's start less that of the reactants apart. It's negative where the gas binds, before it reacts. Only places near the reacting sites were searched.", "eV": {"r²SCAN+rVV10": -3.44, "rev-vdW-DF2": -2.46, "RPBE": -0.68}, "agreement": "The slab's 2 methods with dispersion agree on the sign, and span 0.98 eV, or 28% of r²SCAN+rVV10's value. RPBE, without dispersion, has the same sign as r²SCAN+rVV10.", "zero_point_term_to_add_eV": {"r²SCAN+rVV10": 0.01}}, {"quantity": "reaction energy", "definition": "The energy of the path's end less that of the reactants apart. It's negative where the step releases energy. The product is the minimum in which this path ends, and may not be the lowest.", "eV": {"r²SCAN+rVV10": -3.4, "rev-vdW-DF2": -2.42, "RPBE": -0.6}, "agreement": "The slab's 2 methods with dispersion agree on the sign, and span 0.98 eV, or 29% of r²SCAN+rVV10's value. RPBE, without dispersion, has the same sign as r²SCAN+rVV10.", "zero_point_term_to_add_eV": {"r²SCAN+rVV10": 0.0}}, {"quantity": "reaction energy to the lowest product found", "definition": "The same equation's energy, to the lowest product of a separate search over sites and conformers, which a learned potential proposed and DFT relaxed. No path to that product was calculated. This case's series take this value. Its route or site, before it relaxed: with the molecule's W brought to a Cu atom bonded to eight Cu, and its Cl to a Cu atom bonded to eight Cu. In it Cl66 is bonded to Cu55, Cu52, Cu56 and Cu51.", "eV": {"r²SCAN+rVV10": -3.84, "rev-vdW-DF2": -2.81, "RPBE": -0.93}, "agreement": "The slab's 2 methods with dispersion agree on the sign, and span 1.03 eV, or 27% of r²SCAN+rVV10's value. RPBE, without dispersion, has the same sign as r²SCAN+rVV10."}], "rate_constants": {"about": "log₁₀ of rates in s⁻¹ over one saddle at one site, by harmonic transition-state theory. Each takes its method's energies, and r²SCAN+rVV10's quantum vibrations of the atoms that the zero-point terms cover, with those under 50 cm⁻¹ raised to that. The spread is that of the methods with dispersion. It isn't the whole error, since tunnelling, other paths, anharmonic motion and the other atoms' entropy are left out. None is given where a barrier is too low for the theory, or from a molecule that the method binds by under 3kT. They haven't been checked against measurements, and aren't rates of growth or etching.", "tables": [{"of": "From the path's start over the saddle. The molecule can desorb instead, so this doesn't rank gases by how readily they react.", "rates": [{"celsius": 100, "log10_per_second": {"r²SCAN+rVV10": 10.5, "rev-vdW-DF2": 9.9, "RPBE": 10.1}, "spread_in_decades": 0.6}, {"celsius": 200, "log10_per_second": {"r²SCAN+rVV10": 11.0, "rev-vdW-DF2": 10.6, "RPBE": 10.7}, "spread_in_decades": 0.4}, {"celsius": 300, "log10_per_second": {"r²SCAN+rVV10": 11.4, "rev-vdW-DF2": 11.0, "RPBE": 11.1}, "spread_in_decades": 0.4}, {"celsius": 400, "log10_per_second": {"r²SCAN+rVV10": 11.6, "rev-vdW-DF2": 11.3, "RPBE": 11.4}, "spread_in_decades": 0.3}]}, {"of": "Backwards from the path's end over the saddle.", "rates": [{"celsius": 100, "log10_per_second": {"r²SCAN+rVV10": 10.4, "rev-vdW-DF2": 9.8, "RPBE": 10.7}, "spread_in_decades": 0.6}, {"celsius": 200, "log10_per_second": {"r²SCAN+rVV10": 10.9, "rev-vdW-DF2": 10.4, "RPBE": 11.1}, "spread_in_decades": 0.5}, {"celsius": 300, "log10_per_second": {"r²SCAN+rVV10": 11.2, "rev-vdW-DF2": 10.8, "RPBE": 11.4}, "spread_in_decades": 0.4}, {"celsius": 400, "log10_per_second": {"r²SCAN+rVV10": 11.4, "rev-vdW-DF2": 11.1, "RPBE": 11.6}, "spread_in_decades": 0.3}]}]}, "states": {"about": "All of these are r²SCAN+rVV10's, unless a key names another method. An atom's number is its place in the cell, and a bonded neighbour is any atom within about 1.3 times the sum of the covalent radii, which at a saddle can be a mere contact. Energies count from the surface before the step, with any arriving gas far away. An imaginary wavenumber is from DFT's curvature along a direction that the optimiser's model gave, so its size is a lower limit. Atoms' moments are Hirshfeld's. Where a molecule has no bound empty level, its LUMO is a state of its box. A d band's centre is taken from 10 eV below the Fermi level to 5 eV above. The dipole is the whole cell's, and is positive where its positive end is on top.", "in_order": [{"state": "the surface before the step", "is": "a minimum", "bonded_neighbours_Å": {"Cu64": "8 Cu at 2.49 to 2.52"}, "bader_charges_e": {"Cu64": -0.02}, "work_function_eV": 4.66, "d_band_centres_from_the_fermi_level_eV": {"Cu64": -2.52}, "dipole_e_Å": 0.01}, {"state": "the arriving gas", "is": "a molecule of WCl₅", "lengths_Å": {"W65–Cl67": 2.24}, "bonded_neighbours_Å": {"W65": "Cl70 2.23, Cl69 2.23, Cl67 2.24, Cl68 2.31, Cl66 2.31", "Cl67": "W65 2.24"}, "bader_charges_e": {"W65": 2.25, "Cl67": -0.43}, "moments_muB": {"molecule": 1.0, "W65": 0.74}, "homo_lumo_gap_eV": {"r²SCAN+rVV10": 0.53}}, {"state": "the path's start", "is": "a minimum", "energy_eV": -3.44, "lengths_Å": {"W65–Cl67": 2.47, "Cl67–Cu64": 3.73}, "bonded_neighbours_Å": {"Cu64": "Cl66 2.29, 8 Cu at 2.52 to 2.54, W65 2.85", "W65": "Cl70 2.31, Cl66 2.43, Cl69 2.45, Cl67 2.47, Cl68 2.51, Cu60 2.71, Cu59 2.72, Cu63 2.84, Cu64 2.85", "Cl67": "Cu60 2.30, W65 2.47"}, "bader_charges_e": {"Cu64": 0.12, "W65": 1.61, "Cl67": -0.56, "sum over the atoms from the gas": -1.13}, "moments_muB": {"cell": 2.5, "Cu64": 0.04, "W65": 1.8, "Cl67": 0.08}, "work_function_eV": 5.62, "dipole_e_Å": -0.57, "other_bonds_since_the_reactants": "Cu55–Cl68, Cu59–W65, Cu59–Cl68, Cu60–W65, Cu60–Cl67, Cu63–W65, Cu63–Cl69, Cu64–W65 and 1 more formed"}, {"state": "the saddle", "is": "a saddle", "energy_eV": -3.24, "lengths_Å": {"W65–Cl67": 3.29, "Cl67–Cu64": 4.29}, "imaginary_wavenumber_per_cm": 53, "bonded_neighbours_Å": {"Cu64": "Cl66 2.31, 8 Cu at 2.50 to 2.56, W65 2.81", "W65": "Cl70 2.28, Cl69 2.34, Cl66 2.43, Cl68 2.48, Cu60 2.62, Cu59 2.75, Cu64 2.81, Cu63 2.96", "Cl67": "Cu56 2.48, Cu57 2.48, Cu60 2.48, Cu53 2.48"}, "bader_charges_e": {"Cu64": 0.12, "W65": 1.54, "Cl67": -0.56, "sum over the atoms from the gas": -1.2}, "moments_muB": {"cell": 2.47, "Cu64": 0.05, "W65": 1.78, "Cl67": 0.02}, "work_function_eV": 5.33, "dipole_e_Å": -0.4, "other_bonds_since_the_reactants": "Cu53–Cl67, Cu55–Cl68, Cu56–Cl67, Cu57–Cl67, Cu59–W65, Cu59–Cl68, Cu60–W65, Cu60–Cl67 and 3 more formed"}, {"state": "the path's end", "is": "a minimum", "energy_eV": -3.4, "lengths_Å": {"W65–Cl67": 4.12, "Cl67–Cu64": 4.71}, "bonded_neighbours_Å": {"Cu64": "8 Cu at 2.41 to 2.58, Cl66 2.51, W65 2.56", "W65": "Cl70 2.26, Cl69 2.38, Cl68 2.41, Cl66 2.52, Cu64 2.56, Cu60 2.72, Cu63 2.73, Cu59 2.89", "Cl67": "Cu53 2.28, Cu56 2.35, Cu57 2.60"}, "bader_charges_e": {"Cu64": 0.05, "W65": 1.44, "Cl67": -0.55, "sum over the atoms from the gas": -1.31}, "moments_muB": {"cell": 2.21, "Cu64": 0.08, "W65": 1.6, "Cl67": 0.01}, "work_function_eV": 5.2, "dipole_e_Å": -0.33, "other_bonds_since_the_reactants": "Cu52–Cl66, Cu53–Cl67, Cu56–Cl67, Cu57–Cl67, Cu59–W65, Cu59–Cl68, Cu60–W65, Cu63–W65 and 3 more formed"}]}, "structures": {"about": "Positions in Å of the reacting groups and the atoms that hold them, with the vacuum along +z. The slab is periodic in its plane, so two bonded atoms may be printed a cell apart. The minima and saddles are r²SCAN+rVV10's.", "the path's start": "Cu52 5.06 2.52 11.32; Cu53 -2.54 5.05 11.28; Cu55 -2.53 0.00 11.38; Cu56 -2.54 2.54 11.31; Cu57 0.00 5.04 11.33; Cu59 0.01 -0.02 11.32; Cu60 -0.01 2.52 11.32; Cu63 2.53 0.00 11.40; Cu64 2.54 2.54 11.40; W65 1.06 1.26 13.47; Cl66 2.94 2.80 13.63; Cl67 -0.49 3.19 13.47; Cl68 -0.94 -0.24 13.42; Cl69 2.58 -0.66 13.59; Cl70 0.88 1.22 15.77", "the saddle": "Cu52 5.04 2.52 11.29; Cu53 -2.55 5.07 11.35; Cu55 -2.52 -0.01 11.37; Cu56 -2.55 2.51 11.34; Cu57 0.02 5.07 11.34; Cu59 0.01 0.00 11.35; Cu60 0.01 2.51 11.32; Cu63 2.55 -0.03 11.42; Cu64 2.52 2.53 11.40; W65 1.00 1.42 13.48; Cl66 2.73 3.11 13.62; Cl67 -1.25 3.78 13.03; Cl68 -0.92 -0.16 13.48; Cl69 2.56 -0.31 13.74; Cl70 0.33 2.01 15.59", "the path's end": "Cu52 5.04 2.50 11.39; Cu53 -2.60 5.13 11.36; Cu55 -2.52 0.01 11.30; Cu56 -2.50 2.51 11.38; Cu57 -0.01 5.03 11.37; Cu59 0.00 0.00 11.43; Cu60 0.10 2.51 11.41; Cu63 2.57 -0.03 11.32; Cu64 2.51 2.55 11.32; W65 1.58 1.40 13.41; Cl66 3.83 2.55 13.46; Cl67 -1.65 3.93 13.05; Cl68 -0.45 0.14 13.72; Cl69 2.79 -0.64 13.59; Cl70 0.97 2.89 15.01"}, "run_times": ["search for the step's paths with the learned potential PET-MAD and D3(BJ) (70 atoms): 1,794 s on 16 vCPUs (AMD EPYC).", "first guesses at the step's saddles with the learned potential PET-MAD and D3(BJ) (70 atoms): 259 s on 16 vCPUs (AMD EPYC).", "searches for saddles and their ends with a learned potential, and not DFT, 3 runs (70 atoms): 29 to 62 s each on one shared H100.", "turning groups about their bonds, with no energies: 2 s on 4 vCPUs (AMD EPYC).", "relaxations with a learned potential, and not DFT, 2 runs (70 atoms): 28 to 31 s each on one shared H100.", "checks of the proposed structures with the learned potential PET-MAD and D3(BJ), 2 runs (70 atoms): 15 to 107 s each on 8 vCPUs (AMD EPYC).", "r²SCAN+rVV10 relaxation in our DFT code, with the learned potential PET-MAD choosing the steps (64 atoms): 81 s on 16 vCPUs (AMD EPYC).", "r²SCAN+rVV10 single point in our DFT code, with a search for lower electronic states (64 atoms): 419 s on 16 vCPUs (AMD EPYC).", "r²SCAN+rVV10 relaxation of a molecule in our DFT code, with the learned potential PET-MAD choosing the steps (6 atoms): 114 s on 8 vCPUs (AMD EPYC).", "r²SCAN+rVV10 single point of a molecule in our DFT code, with a search for lower electronic states (6 atoms): 55 s on 8 vCPUs (AMD EPYC).", "r²SCAN+rVV10 search for saddles and their ends in our DFT code, with the learned potential PET-MAD choosing the steps (70 atoms): 8,018 s on 32 vCPUs (AMD EPYC).", "r²SCAN+rVV10 single point in our DFT code, with a search for lower electronic states, 9 runs (70 atoms): 256 to 619 s each on 32 vCPUs (AMD EPYC, Intel Xeon).", "r²SCAN+rVV10 relaxation in our DFT code, with the learned potential PET-MAD choosing the steps, 6 runs (70 atoms): 302 to 1,881 s each on 32 vCPUs (AMD EPYC, Intel Xeon).", "search for the lowest product with the learned potential PET-MAD and D3(BJ) (70 atoms): 362 s on 16 vCPUs (AMD EPYC).", "rev-vdW-DF2 single point in our DFT code, with a search for lower electronic states (70 atoms): 173 s on 32 vCPUs (AMD EPYC).", "RPBE single point in our DFT code, with a search for lower electronic states (70 atoms): 217 s on 32 vCPUs (Intel Xeon).", "rev-vdW-DF2 single point of a molecule in our DFT code, with a search for lower electronic states (6 atoms): 60 s on 8 vCPUs (AMD EPYC).", "RPBE single point of a molecule in our DFT code, with a search for lower electronic states (6 atoms): 35 s on 8 vCPUs (AMD EPYC).", "rev-vdW-DF2 single point in our DFT code, with a search for lower electronic states (64 atoms): 238 s on 16 vCPUs (AMD EPYC).", "RPBE single point in our DFT code, with a search for lower electronic states (64 atoms): 274 s on 16 vCPUs (AMD EPYC).", "rev-vdW-DF2 single points on 3 structures in our DFT code, with a search for lower electronic states (70 atoms): 518 s on 32 vCPUs (AMD EPYC).", "RPBE single points on 3 structures in our DFT code, with a search for lower electronic states (70 atoms): 1,615 s on 32 vCPUs (Intel Xeon).", "r²SCAN+rVV10 force constants by finite differences in our DFT code, 3 runs (70 atoms): 1,376 to 1,655 s each on 32 vCPUs (AMD EPYC).", "r²SCAN+rVV10 force constants by finite differences in our DFT code (6 atoms): 316 s on 8 vCPUs (AMD EPYC).", "r²SCAN+rVV10 force constants by finite differences in our DFT code (64 atoms): 250 s on 16 vCPUs (AMD EPYC)."]}